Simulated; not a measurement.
{"formula": "YCrWO6", "space_group": "P-31c", "property": "effective masses", "method": {"name": "r²SCAN+U without spin–orbit coupling or phonons, as the bare bands' conductivity masses, averaged over each edge's carriers at 300 K", "program": "The DFT code and BoltzTraP2 26.3.1"}, "notes": ["A carrier's mass is the harmonic mean over directions.", "The distance to the next band is the least at one k-point, among the states within 0.1 eV of the edge.", "A density-of-states mass is that of one band with both spins which would hold as many carriers.", "Spin–orbit coupling on its heavy atoms can change the masses markedly.", "The moments are held in their order, which a real crystal may have lost at 300 K. Another order, even of nearly the same energy, can halve or double a heavy mass.", "These masses can depend strongly on the U, and with the same U two codes differed by a quarter in one of our tests. Real carriers in such a crystal may hop as small polarons, which are left out.", "Coordinates of k are in the reciprocal axes of the conventional cell.", "The remaining notes are on the crystal's structure and ground state.", "In our tests on oxides, the gap in r²SCAN with a U missed measured ones by 0.5 eV on average, and was about as often too wide as too narrow.", "With spin–orbit coupling a gap in r²SCAN+U is usually too narrow, so it needn't be nearer the real one than the gap without.", "r²SCAN+U can choose the wrong magnetic order, or give one to a crystal that really has none."], "caution": "Some of these results are doubtful; see the notes after them.", "values": {"electron_mass_mₑ": 4.2, "electron_masses_by_direction_mₑ": {"in the ab plane": 6.5, "along c": 2.5}, "electron_density_of_states_mass_mₑ": 2.8, "effective_density_of_conduction_states_at_300_K_per_cm3": 1.2e+20, "conduction_bottom_at": "Γ", "distance_to_the_next_conduction_band_of_its_spin_eV": 0.12, "distance_to_the_conduction_bottom_of_the_other_spin_eV": 0.08, "hole_mass_mₑ": 6.2, "hole_masses_by_direction_mₑ": {"in the ab plane": 9.9, "along c": 3.6}, "hole_density_of_states_mass_mₑ": 10, "effective_density_of_valence_states_at_300_K_per_cm3": 7.9e+20, "valence_top_at": "near k = (0.55, −0.27, 0.43)", "distance_to_the_next_valence_band_of_its_spin_eV": 0.0, "distance_to_the_valence_top_of_the_other_spin_eV": 1.29}, "structure": {"cell": {"a": 5.1, "c": 9.722}, "sites": [["Y", "2b", 0, 0, 0], ["Cr", "2c", "1/3", "2/3", 0.25], ["W", "2d", "2/3", "1/3", 0.25], ["O", "12i", 0.0096, 0.3655, 0.6404]], "relaxed_in": "r²SCAN+U (U = 1 eV on Cr and 3 eV on W)", "starting_structure": "a calculated one from the Open Quantum Materials Database"}, "ground_state": {"method": "r²SCAN+U", "program": "dft", "energy_above_hull_meV_per_atom": 36, "magnetic_order": "ferromagnetic", "kind_of_order_is_decided_in_this_method": false}, "notes_on_the_results": {"notes": ["The remaining notes are on the crystal's structure and ground state.", "The crystal lies 36 meV per atom above another structure of this formula, one from OQMD in space group Pna2_1.", "The magnetic order is undecided, since the lowest states are too close to rank with confidence.", "The gap depends on the order: in r²SCAN+U and on the same k-points, another state, with opposed spins and no net moment, has a gap that is 0.13 eV wider."], "on_the_method": {"known_error": "We have no test on magnets or on bands as narrow as its electrons' and holes', whose masses depend strongly on the functional and the U, and whose real carriers often hop as small polarons."}}, "run_times": {"this_property": ["r²SCAN+U single point with band energies, 6 runs (18 atoms, 256 k-points, spin-polarised): from 12 s (bands at 1 k-point) to 36 s (bands at 320 k-points) on 16 vCPUs (AMD EPYC), summing to 2.4 min.", "BoltzTraP2, band interpolation and Boltzmann transport (18 atoms, 18 bands, 290 irreducible k-points): 12 s on 4 vCPUs (AMD EPYC).", "Together these used 39 vCPU-minutes."]}}